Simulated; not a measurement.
{"formula": "ScZr2In3", "space_group": "Cmmm", "property": "orbital make-up of the electronic states", "method": {"name": "r²SCAN, with Löwdin's projections of the states", "program": "our DFT code", "known_error": "In our tests on 61 crystals, our DFT code and VASP agreed within 0.05 eV on a centre and 1 point on a share nine times in ten, but another choice of orbitals often changes a share by 10 to 60% of itself, and typically moves a centre by 0.1 eV, or by 0.3 for an early metal's d and 0.7 for a metal's p."}, "notes": ["Our DFT code projects the states on free atoms' orbitals, made orthogonal by Löwdin's method, and our own script averages over energy, so counts and shares are approximate.", "A shell's centre is the mean energy of the middle 80% of its filled states, over all its element's atoms, and its marks are the means around their 10% and 90% points. Its count includes its share of the bonds, so a formally empty shell has one too.", "Energies are from the Fermi level, and states are counted down to −17 eV. A shell may have gaps between its marks, so its centre is a mean and needn't be a level. Weight in a distant band can pull a mark far out, and the centre too.", "Densities of states are of both spins, and are converged to about 5%, except beside narrow peaks and in dips. Those at the Fermi level are averaged over about 0.1 eV, so beside a steep edge they take in its tail.", "The rest of the states lies in shells that aren't named, such as most elements' outer s, or in no orbital, as between the atoms. Most metals' empty p shells aren't projected on, so their neighbours' counts and shares take in part of that weight.", "The d shell of Sc is wide enough to take in part of the neighbours' states, so its weight in the filled states and at the Fermi level can be too high.", "These states are calculated without spin–orbit coupling, which would split In 5p.", "The remaining notes are on the crystal's structure and ground state.", "r²SCAN can give a metal moments that are too large, or that the real one lacks, and can choose the wrong order."], "caution": "The crystal's structure or ground state is in some doubt; see the notes after the results.", "values": {"filled_shells": {"Sc 3d": {"electrons_per_atom": 1.9, "centre_eV": -1.54, "lower_mark_eV": -4.6, "upper_mark_eV": -0.3}, "Zr 4d": {"electrons_per_atom": 3.1, "centre_eV": -1.62, "lower_mark_eV": -4.7, "upper_mark_eV": -0.3}, "In 5s": {"electrons_per_atom": 1.1, "centre_eV": -6.11, "lower_mark_eV": -8.2, "upper_mark_eV": -3.0}, "In 5p": {"electrons_per_atom": 2.3, "centre_eV": -2.75, "lower_mark_eV": -6.5, "upper_mark_eV": -0.9}}, "states_at_the_fermi_level_per_eV_per_atom": 0.52, "mean_states_per_eV_per_atom_in_ranges_from_the_fermi_level": {"−1.5 to 0 eV": 0.68, "−0.3 to 0 eV": 0.55, "0 to 0.3 eV": 0.51, "0 to 1.5 eV": 0.62}, "shares_at_the_fermi_level_percent": {"Zr 4d": 56, "Sc 3d": 20, "In 5p": 18, "In 5s": 2, "the rest": 5}, "states_at_the_fermi_level_per_eV_per_atom_of_its_element": {"Sc 3d": 0.62, "Zr 4d": 0.87, "In 5s": 0.022, "In 5p": 0.18}}, "structure": {"cell": {"a": 4.464, "b": 13.385, "c": 8.861}, "sites": [["Sc", "4i", 0, 0.3345, 0], ["Zr", "2a", 0, 0, 0], ["Zr", "2d", 0, 0, 0.5], ["Zr", "4j", 0, 0.3326, 0.5], ["In", "4l", 0, 0.5, 0.2511], ["In", "8n", 0, 0.1669, 0.2497]], "relaxed_in": "r²SCAN", "starting_structure": "a calculated one from the Alexandria database"}, "ground_state": {"method": "r²SCAN", "program": "our DFT code", "energy_above_hull_meV_per_atom": 4, "magnetic_order": "ferromagnetic", "kind_of_order_is_decided_in_this_method": false}, "notes_on_the_results": {"notes": ["Within 1.5 eV of the Fermi level the density of states, per eV and atom and averaged over about 0.1 eV, is highest (0.91) at the lower end of that range. Within 1.5 eV of the Fermi level it is lowest (0.48) at +0.30 eV.", "The remaining notes are on the crystal's structure and ground state.", "The magnetic order is undecided, since the lowest states are too close to rank with confidence."]}, "run_times": {"this_property": ["Our DFT code, r²SCAN single point with density of states, 2 runs (12 atoms, 324 k-points, 2,048-point k-mesh for the density of states, spin-polarised): 1.9 to 2.8 min each on 16 vCPUs (AMD EPYC)."]}}